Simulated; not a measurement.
{"formula": "Ti4Zn3In", "space_group": "P4/mmm", "property": "altermagnetism and spin splitting", "method": {"name": "r²SCAN", "program": "dft", "known_error": "Its classing of a given order agreed with a second analysis for all 137 antiferromagnets in our tests, so it is as sure as the calculated order and structure."}, "notes": ["The remaining notes are on the crystal's structure and ground state.", "r²SCAN can give a metal moments that are too large, or that the real one lacks, and can choose the wrong order."], "structure": {"cell": {"a": 4.003, "c": 8.163}, "sites": [["Ti", "4i", 0, 0.5, 0.2355], ["Zn", "1a", 0, 0, 0], ["Zn", "1b", 0, 0, 0.5], ["Zn", "1c", 0.5, 0.5, 0], ["In", "1d", 0.5, 0.5, 0.5]], "relaxed_in": "r²SCAN", "starting_structure": "a calculated one from the Alexandria database"}, "values": {"is_altermagnet": false, "largest_spin_moment_within_a_sphere_μB": 0.82, "best_other_order_less_best_altermagnet_meV_per_magnetic_atom": -113}, "ground_state": {"method": "r²SCAN", "program": "dft", "energy_above_hull_meV_per_atom": 0, "magnetic_order": "antiferromagnetic"}, "notes_on_the_results": {"notes": ["In the calculated order, spins are parallel out to 4.00 Å, and opposed in all of the Ti–Ti pairs at 4.32 Å and in none at 4.77 Å. The real crystal's pattern can be another.", "It isn't an altermagnet, since a translation takes one spin's atoms to the other's, which makes the two spins' bands the same at every k-point. Of the orders that were searched, the best altermagnet lies 113 meV per Ti higher. That compares the best order of each sort on the structure and k-points of the search's rougher runs, and so leaves out what each gains by relaxing."]}}